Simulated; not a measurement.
{"formula": "Ag3SbCl2F6", "space_group": "C2/m", "property": "electric field gradients and quadrupole couplings", "method": {"name": "r²SCAN", "program": "dft", "known_error": "In our tests on 74 crystals, 83 quadrupole couplings of various elements lay typically 10% from the measured ones, and within 25% four times in five, though small ones can be far off."}, "notes": ["The gradients are for atoms at rest. Vzz is the tensor's principal value of largest size. A coupling is the size of eQVzz/h, for the isotope's tabulated quadrupole moment Q (Stone, IAEA, INDC(NDS)-0833, 2021). A site's number counts its element's sites in the structure's order.", "Spin–orbit coupling is left out, which can move the gradients at and beside Sb. In our tests it moved some heavy elements' by next to nothing, and Bi's in Bi₂Se₃ by over half.", "The remaining notes are on the crystal's structure and ground state.", "r²SCAN puts Cu's and Ag's filled d levels too high, so such a compound's gap is typically 1 to 2 eV too narrow, and can close."], "caution": "Some of these results are doubtful; see the notes after them.", "values": {"sites": {"Ag1": {"Vzz_1e21_V_per_m2": -10.5, "asymmetry": 0.53}, "Ag2": {"Vzz_1e21_V_per_m2": -13.2, "asymmetry": 0.32}, "Sb": {"Vzz_1e21_V_per_m2": 2.08, "asymmetry": 0.24, "isotope": "121Sb", "quadrupole_coupling_size_MHz": 27.3, "highest_NQR_line_MHz": 8.11}, "Cl": {"Vzz_1e21_V_per_m2": 7.71, "asymmetry": 0.99, "isotope": "35Cl", "quadrupole_coupling_size_MHz": 15.2, "highest_NQR_line_MHz": 8.77}, "F1": {"Vzz_1e21_V_per_m2": 14.9, "asymmetry": 0.02}, "F2": {"Vzz_1e21_V_per_m2": 15.1, "asymmetry": 0.15}}}, "structure": {"cell": {"a": 13.509, "b": 6.952, "c": 4.694, "beta": 93.95}, "sites": [["Ag", "2a", 0, 0, 0], ["Ag", "4f", 0.25, 0.25, 0.5], ["Sb", "2d", 0, 0.5, 0.5], ["Cl", "4i", 0.1814, 0, 0.1702], ["F", "4i", 0.3912, 0, 0.7342], ["F", "8j", 0.0643, 0.3042, 0.7266]], "relaxed_in": "r²SCAN", "starting_structure": "a calculated one from the Alexandria database"}, "ground_state": {"method": "r²SCAN", "program": "dft", "energy_above_hull_meV_per_atom": 11, "magnetic_order": "none"}, "notes_on_the_results": {"notes": ["By Löwdin's projections, Cl's p orbital along the axis of Vzz holds 1.78 electrons, and the two across it 1.89 each on average. These counts move charge from anions to cations, so they compare only between sites with like neighbours, and to about 0.03 electron. In our tests an imbalance of under 0.2 electron followed the gradient poorly.", "Where the asymmetry is near 1, Vzz's sign and axis say little."]}, "run_times": {"this_property": ["r²SCAN single point with electric field gradients (12 atoms, 192 k-points): 25 s on 4 vCPUs (Intel Xeon).", "r²SCAN single point (12 atoms, 192 k-points): 46 s on 4 vCPUs (Intel Xeon).", "Together these used 4.7 vCPU-minutes."]}}